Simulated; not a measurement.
{"formula": "Ca6ScS8", "space_group": "Fm-3m", "property": "relaxed structure and formation energy", "method": {"name": "r²SCAN", "program": "dft", "known_error": "On compounds other than oxides and halides in our tests, it missed measured formation enthalpies by 0.06 eV per atom and volumes by 1.6% on average. Its competing phases and elements may have used any of our builds. Put on one zero, their energies agreed within 0.13 meV per atom in nine of ten, but about one magnetic run in fifty ended in another state."}, "notes": ["A learned potential took the relaxation's first steps, and DFT finished it. No distortion of lower symmetry was looked for, except any that an order of spins or orbitals brings, so the crystal may be unstable against one.", "The hull is built from a list of measured and predicted phases of these elements, in the same method. Most of those were relaxed by a learned potential and then loosely by DFT, which in a few left the potential's cell as it was.", "In our tests the cohesive energies of 22 transition metals missed by 0.4 eV per atom on average, and a compound carries its elements' errors in proportion.", "The states at the Fermi level are averaged over about 0.1 eV.", "A label such as S1 counts that element's sites, in the structure's order.", "The formation energy is relative to fcc Ca, hcp Sc (ferromagnetic in r²SCAN, unlike the real metal; the moments lower that metal by about 40 meV per Sc atom) and orthorhombic S₈.", "Our list of phases has no other structure of this formula, so none was compared."], "values": {"formation_energy_eV_per_atom": -2.245, "energy_above_hull_meV_per_atom": 91, "cohesive_energy_eV_per_atom": 4.92, "band_gap_eV": 0.0, "states_at_fermi_level_per_eV_per_atom": 0.52, "unenhanced_sommerfeld_coefficient_mJ_per_K2_per_mol_of_atoms": 1.22, "density_g_per_cm3": 2.5, "volume_Å3_per_atom": 23.99, "magnetic_order": "none", "dimensions_of_bonding": 3, "is_polar": false, "nearest_neighbours_Å": {"Sc–S": 2.61, "Ca–S": 2.82}, "neighbours": {"Ca": "6 S (2 at 2.82 and 4 at 2.83 Å) [CaS₆ octahedron, angles 81 to 99°]", "Sc": "6 S at 2.61 Å [ScS₆ octahedron]", "S1": "6 Ca at 2.82 Å", "S2": "1 Sc at 2.61 Å and 4 Ca at 2.83 Å"}, "shortest_distances_of_other_pairs_Å": {"Ca–Ca": 3.99, "Ca–Sc": 3.99}, "lowest_mixture_of_other_formulas": [{"formula": "CaS", "space_group": "Fm-3m", "share_of_atoms": 0.733, "formation_energy_eV_per_atom": -2.461, "structure_is_from": "the Materials Project"}, {"formula": "CaSc2S4", "space_group": "Pnma", "share_of_atoms": 0.233, "formation_energy_eV_per_atom": -2.277, "structure_is_from": "the Materials Project"}, {"formula": "S", "share_of_atoms": 0.033}], "energy_above_that_mixture_meV_per_atom": 91}, "structure": {"cell": {"a": 11.292}, "sites": [["Ca", "24d", 0, 0.25, 0.25], ["Sc", "4a", 0, 0, 0], ["S", "8c", 0.25, 0.25, 0.25], ["S", "24e", 0.2314, 0, 0]], "relaxed_in": "r²SCAN", "before_relaxation": {"source": "a calculated one from the Alexandria database", "space_group": "Fm-3m", "cell": {"a": 11.332}, "sites": [["Ca", "24d", 0, 0.25, 0.25], ["Sc", "4a", 0, 0, 0], ["S", "8c", 0.25, 0.25, 0.25], ["S", "24e", 0.2311, 0, 0]]}}, "notes_on_the_results": {"notes": ["Through its 6 S, Ca shares edges with 8 Ca and 2 Sc, and corners with 6 Ca (Ca–S–Ca 171 to 180°). Through its 6 S, Sc shares edges with 12 Ca.", "No lower state came from starting with parallel spins. The first, coarse run had moments, which died in the relaxation.", "Its Fermi level lies about 0.2 eV below a gap of about 2.8 eV, with 1 hole between them for every 15 atoms."]}, "run_times": {"relaxation_and_ground_state": ["The learned potential PET-MAD, first guess at the structure, which DFT may not use (15 atoms): 14 s on 4 vCPUs (Intel Xeon).", "r²SCAN single point, 5 runs (15 atoms): from 7 s (5×5×5 k-mesh, light settings) to 13 s (5×5×5 k-mesh, spin-polarised, light settings) on 4 vCPUs (AMD EPYC), summing to 52 s.", "r²SCAN relaxation, 2 runs (15 atoms, 5×5×5 k-mesh, spin-polarised, 5 steps): 10 to 13 s each on 16 vCPUs (AMD EPYC).", "r²SCAN single point with band energies (15 atoms, 5×5×5 k-mesh, bands at 47 k-points): 8 s on 16 vCPUs (AMD EPYC).", "Together these used 13 vCPU-minutes."]}}